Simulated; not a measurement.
{"formula": "RuRh2In4", "space_group": "I4/mmm", "property": "band gap", "method": {"name": "HSE06, without phonons or spin–orbit coupling", "program": "dft", "known_error": "In our tests HSE06 closed several narrow gaps, of up to 0.3 eV, and an optical one of 0.75 eV. A zero can also be false where the real crystal has a lower symmetry."}, "values": {"band_gap_eV": 0.0, "band_gap_with_spin_orbit_eV": null}, "structure": {"cell": {"a": 6.289, "c": 6.514}, "sites": [["Ru", "2a", 0, 0, 0], ["Rh", "4c", 0, 0.5, 0], ["In", "8f", 0.25, 0.25, 0.25]], "relaxed_in": "r²SCAN", "starting_structure": "a calculated one from the Alexandria database"}, "ground_state": {"method": "r²SCAN", "program": "dft", "energy_above_hull_meV_per_atom": 28, "band_gap_eV": 0.0, "magnetic_order": "none"}, "notes_on_the_results": {"notes": ["HSE06 with spin–orbit coupling wasn't run, since so plain a metal would have no gap with it either."]}, "run_times": {"this_property": ["HSE06 single point with band energies (7 atoms, 5×5×5 k-mesh, bands at 5 k-points): 17 s on 16 vCPUs (AMD EPYC)."]}}